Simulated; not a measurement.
{"title": "On bare amorphous Al₂O₃, TiCl₄ converts the oxide: one Al atom leaves with Cl ligands, and the rest of the reagent stays", "sort": "conversion", "process": "A model of a step in thermal atomic layer etching. Materials and reagents are varied systematically, so this pair needn't be a known or workable etch.", "surface": "bare amorphous Al₂O₃. The reacting atom is one of the top Al atoms, chosen for its low coordination. It starts with 3 O as neighbours.", "notation": "Each energy is that of its equation's right side less the left, so it's negative where energy is released. What isn't in square brackets is a gas.", "series": [{"series": "On oxides, TiCl₄ converts the oxide: a metal atom leaves with Cl ligands, and the rest of the reagent stays", "what_changes": "the surface", "here": "bare amorphous Al₂O₃"}, {"series": "On bare amorphous Al₂O₃, a reagent converts the oxide: one Al atom leaves with Cl ligands, and the rest of the reagent stays", "what_changes": "the reagent", "here": "TiCl₄"}, {"series": "On bare amorphous Al₂O₃, MCl₄ converts the oxide: one Al atom leaves with Cl ligands, and the rest of the reagent stays", "what_changes": "the central atom M", "here": "Ti"}], "method": {"slab": "The slab was cut from a glass that the learned potential PET-MAD-S 1.6 quenched from the melt, and that r²SCAN+rVV10 relaxed to zero stress. Its lower part is held, and carries three split water molecules. That potential placed the water, and annealed the slab, and r²SCAN+rVV10 then chose among several forms. For this record DFT relaxed all but the 52 held atoms of the slab's 99 (Al₃₆H₆O₅₇), in a periodic cell of 10.36 by 10.70 Å at 90° (1.11 nm²) that is 30 Å high.", "dft": "Plane-wave PAW DFT in our DFT code, with a cutoff of 570 eV (around which the plane waves fade out), the Γ point alone, Gaussian smearing of 0.02 eV and a dipole correction. Each gas is one molecule in a box, at the same cutoff. Structures were converged on r²SCAN+rVV10's own forces, to 0.03 eV/Å unless a doubt says otherwise, by our optimiser, in which a learned potential only chooses the next point. Each energy is then a single point with a search for lower electronic states, magnetic ones included. The values in HSE06-D3(BJ), rev-vdW-DF2, RPBE and ωB97M-V are such single points on r²SCAN+rVV10's structures, and not those methods' own minima or saddles. RPBE has no dispersion term, so can put a state that dispersion binds, as it does a large adsorbed molecule, far too high.", "search": "Each changed surface was searched with the potential PET-MAD-S 1.6, learned from r²SCAN without spin, with D3(BJ) added, in 528 relaxations from random starts, short hot dynamics, ligands placed anew and hops of anions. Only forms in which every ligand is whole and bonded to some metal atom or the new centre, and no other metal atom has moved by over 1.6 Å, were counted. Those counts include a deeper search, from new starts and with more moves of anions, for the surface with 1 Ti in place of its Al atom, and 1 Cl adsorbed. Molecules' shapes and spins were searched with the learned potential OrbMol-v2. DFT relaxed the lowest one or few of each, and its own lowest is given. A lower form may exist."}, "known_errors": ["This sort of step hasn't been checked against measurements on surfaces.", "A search with twice the effort and another seed led DFT to a form of one of the changed surfaces over 0.1 eV lower in 11 of 46 repeated cases (by up to 1.33 eV). Those repeats were made without any deeper search. On halides, slabs with 1.5 to 2.1 times the atoms changed 12 cases' energies by 0.076 eV on average (2.1% of their mean size), and by at most 0.22. VASP, on the same structures and where it found the same total moments, changed 26 cases' energies by 0.035 eV on average (1.3% of their mean size), and by at most 0.18. A finer k-mesh changed 24 cases' energies by 0.007 eV on average (0.2% of their mean size), and by at most 0.08.", "With two or more ligands on the atom, one search alone can miss a far lower form. ", "Molecules and crystals passed our check of the changes between like cases, against measured or tabulated enthalpies, which include the vibrations that these energies lack. r²SCAN+rVV10's mean errors, with their shares of the enthalpies' mean size, were 0.17 eV (5%) for 19 sublimations of halides, 0.10 eV (9%) for 13 gaseous dimers and adducts, 0.31 eV (33%) for 9 gas reactions that each exchange two to four F for Cl (half of it from InF₃ alone) and 0.33 eV (35%) for 4 reactions that form gaseous acetylacetonates. In the first two groups its values mostly lie above the enthalpies. On r²SCAN+rVV10's structures the four shares were 4, 8, 50 and 52% in HSE06-D3(BJ); 11, 10, 39 and 46% in rev-vdW-DF2; 43, 42, 41 and 53% in RPBE; 4, 5, 35 and 24% in ωB97M-V.", "Energies are electronic ones, extrapolated to no smearing, with no zero-point, thermal or entropy terms and no spin–orbit coupling. They hold for this slab and coverage, and the slab's size wasn't varied for this case.", "These are differences between minima. No barrier was calculated, nor any decomposition of the ligands, and each gas is the one written molecule, though some would condense or form larger ones.", "A conversion counts from the free reagent and the bare surface, so it includes the binding of all that stays. The merely adsorbed reagent may lie far lower, so a negative value doesn't show that the oxide is etched."], "doubts": ["This is one patch of 1.1 nm² of one glass, whose sites differ from each other and from other patches'."], "values": [{"quantity": "energy of the conversion", "definition": "[the starting surface] + TiCl₄ → [the surface with 1 Ti in place of its Al atom, and 1 Cl adsorbed] + AlCl₃", "eV": {"r²SCAN+rVV10": -0.56, "HSE06-D3(BJ)": -0.69, "rev-vdW-DF2": -0.55, "RPBE": -0.5, "ωB97M-V": -0.77}, "agreement": "The 4 methods with dispersion agree on the sign, and span 0.22 eV, or 39% of r²SCAN+rVV10's value. RPBE, without dispersion, has the same sign as r²SCAN+rVV10."}], "states": {"about": "All of these are r²SCAN+rVV10's, unless a key names another method. An atom's number is its place in the cell, and a bonded neighbour is any atom within about 1.3 times the sum of the covalent radii. A slab's gap and edges are those of the whole thin slab at its k-points, surface states and underside included, so they aren't the material's own. Where a molecule has no bound empty level, its LUMO is a state of its box. The dipole is the whole cell's, and is positive where its positive end is on top. Numbers differ from state to state. Positions are those of the reacting atom, its ligands and their bonded neighbours, or of the atoms around a vacancy, with the vacuum along +z.", "each": [{"state": "the starting surface", "formula": "Al₃₆H₆O₅₇", "bonded_neighbours_Å": {"Al88": "O71 1.67, O82 1.67, O61 1.76"}, "bonds_that_tie_it_to_the_surface_Å": {"Al88": [1.67, 1.67, 1.76]}, "bader_charges_e": {"Al88": 2.54}, "gap_eV": {"r²SCAN+rVV10": 4.33, "HSE06-D3(BJ)": 5.39}, "band_edges_from_the_vacuum_eV": {"r²SCAN+rVV10": {"highest_filled": -7.2, "lowest_empty": -2.87}, "HSE06-D3(BJ)": {"highest_filled": -8.03, "lowest_empty": -2.64}}, "dipole_e_Å": -0.65, "positions_Å": "O61 0.70 5.59 14.79; O71 -1.60 6.80 16.09; O82 1.18 8.15 15.52; Al88 -0.02 6.99 15.59"}, {"state": "TiCl₄", "formula": "TiCl₄", "bonded_neighbours_Å": {"Ti1": "Cl3 2.17, Cl4 2.17, Cl5 2.17, Cl2 2.17"}, "bader_charges_e": {"Ti1": 2.03, "Cl5": -0.51}}, {"state": "the surface with 1 Ti in place of its Al atom, and 1 Cl adsorbed", "formula": "Al₃₅TiH₆O₅₇Cl", "other_starts_relaxed_by_dft_lie_higher_by_eV": [0.01, 0.13, 0.36, 0.39], "bonded_neighbours_Å": {"Ti99": "O71 1.74, O82 1.79, O61 1.85, O50 2.21, O56 2.22"}, "bonds_that_tie_it_to_the_surface_Å": {"Ti99": [1.74, 1.79, 1.85, 2.21, 2.22]}, "ligands'_bonds_to_metal_atoms_Å": ["Cl: Cl100–Al75 2.09"], "bader_charges_e": {"Ti99": 2.23, "Cl100": -0.84}, "gap_eV": {"r²SCAN+rVV10": 3.8, "HSE06-D3(BJ)": 5.02}, "band_edges_from_the_vacuum_eV": {"r²SCAN+rVV10": {"highest_filled": -7.95, "lowest_empty": -4.15}, "HSE06-D3(BJ)": {"highest_filled": -8.64, "lowest_empty": -3.61}}, "dipole_e_Å": -1.18, "positions_Å": "O50 0.15 7.42 12.67; O56 -1.81 5.91 13.53; O61 0.54 5.39 14.59; O71 -1.59 6.74 15.97; Al75 -1.04 2.56 15.79; O82 1.06 8.03 15.23; Ti99 -0.33 7.00 14.78; Cl100 -0.20 2.38 17.70"}, {"state": "AlCl₃", "formula": "AlCl₃", "bonded_neighbours_Å": {"Al1": "Cl3 2.07, Cl2 2.07, Cl4 2.07"}, "bader_charges_e": {"Al1": 2.44, "Cl2": -0.81, "Cl3": -0.81, "Cl4": -0.81}, "homo_lumo_gap_eV": {"r²SCAN+rVV10": 6.52, "HSE06-D3(BJ)": 7.15}, "positions_Å": "Al1 7.82 7.93 7.70; Cl2 9.74 7.46 7.12; Cl3 6.27 7.79 6.35; Cl4 7.44 8.53 9.64"}]}, "run_times": ["r²SCAN+rVV10 relaxation in our DFT code, with the learned potential PET-MAD choosing the steps, 6 runs (99 to 100 atoms): 30 to 83 s each on 16 vCPUs (AMD EPYC).", "r²SCAN+rVV10 single point in our DFT code, with a search for lower electronic states, 6 runs (99 to 100 atoms): 51 to 134 s each on 16 vCPUs (AMD EPYC, Intel Xeon).", "search for low forms with the learned potential PET-MAD and D3(BJ), 4 runs (100 to 101 atoms): 981 to 3,011 s each on 16 vCPUs (AMD EPYC, Intel Xeon).", "search for low forms with the learned potential PET-MAD and D3(BJ), 2 runs (99 atoms): 2,168 to 2,262 s each on 32 vCPUs (AMD EPYC).", "rev-vdW-DF2 single point in our DFT code, with a search for lower electronic states, 2 runs (99 to 100 atoms): 41 to 49 s each on 16 vCPUs (AMD EPYC).", "RPBE single point in our DFT code, with a search for lower electronic states, 2 runs (99 to 100 atoms): 34 to 36 s each on 16 vCPUs (AMD EPYC, Intel Xeon).", "HSE06-D3(BJ) single point in our DFT code, with a search for lower electronic states (99 atoms): 18 s on one H200.", "ωB97M-V single point in our DFT code, with a search for lower electronic states (99 atoms): 24 s on one H200.", "search for a molecule's low forms with the learned potential OrbMol-v2, 2 runs (4 to 5 atoms): 10 to 16 s each on 8 vCPUs (AMD EPYC).", "r²SCAN+rVV10 relaxation of a molecule in our DFT code, with the learned potential OrbMol-v2 choosing the steps, 2 runs (4 to 5 atoms): 15 s each on 16 vCPUs (AMD EPYC).", "r²SCAN+rVV10 single point of a molecule in our DFT code, with a search for lower electronic states, 2 runs (4 to 5 atoms): 30 to 44 s each on 8 vCPUs (AMD EPYC).", "rev-vdW-DF2 single point of a molecule in our DFT code, with a search for lower electronic states, 2 runs (4 to 5 atoms): 22 to 27 s each on 8 vCPUs (AMD EPYC).", "RPBE single point of a molecule in our DFT code, with a search for lower electronic states, 2 runs (4 to 5 atoms): 10 to 11 s each on 8 vCPUs (AMD EPYC).", "HSE06-D3(BJ) single point of a molecule in our DFT code, with a search for lower electronic states (5 atoms): 10 s on one H100.", "ωB97M-V single point of a molecule in our DFT code, with a search for lower electronic states (5 atoms): 16 s on one H200.", "HSE06-D3(BJ) single point in our DFT code, with a search for lower electronic states (100 atoms): 316 s on 16 vCPUs (Intel Xeon).", "ωB97M-V single point in our DFT code, with a search for lower electronic states (100 atoms): 776 s on 16 vCPUs (Intel Xeon).", "HSE06-D3(BJ) single point of a molecule in our DFT code, with a search for lower electronic states (4 atoms): 23 s on 8 vCPUs (AMD EPYC).", "ωB97M-V single point of a molecule in our DFT code, with a search for lower electronic states (4 atoms): 54 s on 8 vCPUs (AMD EPYC)."]}